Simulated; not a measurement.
{"formula": "C26H24N2O10S2Zn", "space_group": "P-1", "property": "orbital make-up of the electronic states", "method": {"name": "r²SCAN+rVV10, with Löwdin's projections of the states", "program": "our DFT code", "known_error": "In our tests on 61 crystals, our DFT code and VASP agreed within 0.05 eV on a centre and 1 point on a share nine times in ten, but another choice of orbitals often changes a share by 10 to 60% of itself, and typically moves a centre by 0.1 eV, or by 0.3 for an early metal's d and 0.7 for a metal's p."}, "notes": ["Our DFT code projects the states on free atoms' orbitals, made orthogonal by Löwdin's method, and our own script averages over energy, so counts and shares are approximate.", "A shell's centre is the mean energy of the middle 80% of its filled states, over all its element's atoms, and its marks are the means around their 10% and 90% points. Its count includes its share of the bonds, so a formally empty shell has one too.", "What a shell has below the lowest energy that is counted, as in the 2s bands of N, O and F, is left out, so its count can be short.", "In our tests against measurement (in arXiv:1505.05245 and arXiv:2007.11150), r²SCAN put the d states of Zn and Cd 1.6 to 3.2 eV too high.", "Energies are from the valence-band top, and states are counted down to −12 eV, or −17 for Zn 3d. A shell may have gaps between its marks, so its centre is a mean and needn't be a level. Weight in a distant band can pull a mark far out, and the centre too.", "The shares of the highest filled and the lowest empty state are means over any states that are degenerate with them. Those within 0.3 eV can differ, since a flatter band nearby can outweigh that state.", "The rest of the states lies in shells that aren't named, such as most elements' outer s, or in no orbital, as between the atoms. Most metals' empty p shells aren't projected on, so their neighbours' counts and shares take in part of that weight.", "The remaining notes are on the crystal's structure and ground state.", "In a crystal of molecules, the gap in r²SCAN+rVV10 was typically 35 to 45% narrower than by G₀W₀ in our tests."], "values": {"filled_shells": {"N 2p": {"electrons_per_atom": 3.6, "centre_eV": -4.4, "lower_mark_eV": -9.3, "upper_mark_eV": -0.8}, "H 1s": {"electrons_per_atom": 0.6, "centre_eV": -5.59, "lower_mark_eV": -9.8, "upper_mark_eV": -3.1}, "Zn 3d": {"electrons_per_atom": 10.0, "centre_eV": -4.16, "lower_mark_eV": -5.5, "upper_mark_eV": -2.3}, "C 2p": {"electrons_per_atom": 2.7, "centre_eV": -5.07, "lower_mark_eV": -9.7, "upper_mark_eV": -1.3}, "O 2p": {"electrons_per_atom": 4.7, "centre_eV": -3.38, "lower_mark_eV": -7.8, "upper_mark_eV": -0.7}, "S 3p": {"electrons_per_atom": 2.7, "centre_eV": -4.37, "lower_mark_eV": -6.4, "upper_mark_eV": -0.3}}, "shares_within_0.3_eV_of_the_valence_band_top_percent": {"O 2p": 43, "C 2p": 24, "S 3p": 16, "N 2p": 4, "H 1s": 3, "Zn 3d": 2, "the rest": 8}, "shares_within_0.3_eV_of_the_conduction_band_bottom_percent": {"C 2p": 70, "N 2p": 18, "O 2p": 8, "the rest": 3}, "shares_of_the_highest_filled_state_percent": {"O 2p": 48, "S 3p": 16, "C 2p": 13, "N 2p": 6, "Zn 3d": 4, "H 1s": 3, "the rest": 9}, "shares_of_the_lowest_empty_state_percent": {"C 2p": 72, "N 2p": 17, "O 2p": 7, "the rest": 3}}, "structure": {"cell": {"a": 8.229, "b": 8.876, "c": 8.975, "alpha": 77.23, "beta": 86.33, "gamma": 75.01}, "sites": [["N", "2i", 0.0429, 0.0508, 0.7556], ["H", "2i", 0.1297, 0.2432, 0.3422], ["H", "2i", 0.1565, 0.4655, 0.1105], ["H", "2i", 0.177, 0.49, 0.9062], ["H", "2i", 0.2404, 0.7685, 0.8664], ["H", "2i", 0.2892, 0.5519, 0.398], ["H", "2i", 0.2879, 0.2699, 0.7679], ["H", "2i", 0.361, 0.4397, 0.0246], ["H", "2i", 0.3606, 1.0007, 0.3256], ["H", "2i", 0.377, 0.064, 0.8596], ["H", "2i", 0.4669, 0.6177, 0.7207], ["H", "2i", 0.4834, 0.2133, 0.8707], ["H", "2i", 0.4718, 0.2678, 0.5463], ["Zn", "1a", 0, 0, 0], ["C", "2i", 0.0286, 0.7345, 0.4645], ["C", "2i", 0.0585, 0.8117, 0.3115], ["C", "2i", 0.1051, 0.1861, 0.4582], ["C", "2i", 0.1193, 0.5736, 0.558], ["C", "2i", 0.1712, 0.9703, 0.6783], ["C", "2i", 0.2056, 0.0359, 0.5238], ["C", "2i", 0.2093, 0.7581, 0.2095], ["C", "2i", 0.2339, 0.4263, 0.0162], ["C", "2i", 0.2686, 0.8184, 0.7494], ["C", "2i", 0.3363, 0.9486, 0.4435], ["C", "2i", 0.3611, 0.1888, 0.8641], ["C", "2i", 0.3945, 0.7361, 0.6679], ["C", "2i", 0.4289, 0.801, 0.5144], ["O", "2i", 0.058, 0.5207, 0.6799], ["O", "2i", 0.0681, 0.2126, 0.0098], ["O", "2i", 0.2219, 0.851, 0.0835], ["O", "2i", 0.2599, 0.4932, 0.5081], ["O", "2i", 0.3193, 0.631, 0.2547], ["S", "2i", 0.247, 0.2188, 0.0359]], "relaxed_in": "r²SCAN+rVV10", "starting_structure": "a measured one from the Crystallography Open Database"}, "ground_state": {"method": "r²SCAN+rVV10", "program": "our DFT code", "energy_above_hull_meV_per_atom": 211, "magnetic_order": "none"}, "notes_on_the_results": {"notes": ["The remaining notes are on the crystal's structure and ground state.", "Its volume ends 6% smaller than in the measured structure from which it began. The calculation leaves out thermal and zero-point expansion."]}, "run_times": {"this_property": ["Our DFT code, r²SCAN+rVV10 single point with density of states (65 atoms, 36 k-points, 7×7×7 k-mesh for the density of states): 2.6 min on 16 vCPUs (AMD EPYC)."]}}